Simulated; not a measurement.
{"series": "The ions of MCl5(C2H4), in the gas", "what_changes": "the central atom, M", "about": "These values are gathered from the members' own records, and the series may have further members that aren't given here. A pair of members is compared in the methods that have both. The methods disagree on it if two put it in opposite orders, each by more than any stated margin, and it's otherwise too close to tell if one is within that margin. Signs are counted likewise. A percentage is null where the mean size is within the margin. Agreement between methods doesn't show that they're right.", "quantities": [{"quantity": "the vertical ionisation energy, in eV", "methods_and_checks": ["Single points in PySCF, in a triple-zeta basis with diffuse functions (quadruple zeta for CCSD(T)), on ωB97X-D3(BJ) structures, with a shared spin–orbit shift and, unless the value is vertical, zero-point energy. A member may never have been made. The check that follows covers only the members that are marked as within it. On 24 measured vertical ionisation energies of transition metals' compounds (d⁰ and d¹⁰ halides and oxides, metallocenes and two carbonyls), ωB97M-V is off by a mean of 0.22 eV (2.3%), which passes the limit of 5% that was set beforehand, as do its trends."], "members": [{"member": "NbCl5(C2H4)", "ωB97M-V": 10.62, "PBE0-D3(BJ)": 10.32, "r²SCAN-D4": 9.96, "B2GP-PLYP-D3(BJ)": 10.6}, {"member": "TaCl5(C2H4)", "ωB97M-V": 10.72, "PBE0-D3(BJ)": 10.29, "r²SCAN-D4": 9.99, "B2GP-PLYP-D3(BJ)": 10.7}, {"member": "WCl5(C2H4)", "note": "ωB97M-V lies 0.32 eV outside the other functionals' range for this value, so the main value is unsure. In smaller compounds of transition metals where it did so, CCSD(T) usually lay towards the others.", "ωB97M-V": 8.77, "PBE0-D3(BJ)": 8.45, "r²SCAN-D4": 8.2, "B2GP-PLYP-D3(BJ)": 8.23}], "agreement": {"margin": 0.05, "all methods": {"on_each_member's_sign": {"agree": 3, "disagree": 0}, "on_each_pair's_order": {"agree": 2, "disagree": 0, "too_close_to_tell": 1}}, "PBE0-D3(BJ) against ωB97M-V": {"on_each_member's_sign": {"agree": 3, "disagree": 0}, "on_each_pair's_order": {"agree": 2, "disagree": 0, "too_close_to_tell": 1}, "mean_difference": -0.35, "mean_absolute_difference_as_percent_of_the_mean_size": 3.5, "mean_absolute_difference_in_changes_between_members_as_percent_of_their_mean_size": 6.7}, "r²SCAN-D4 against ωB97M-V": {"on_each_member's_sign": {"agree": 3, "disagree": 0}, "on_each_pair's_order": {"agree": 2, "disagree": 0, "too_close_to_tell": 1}, "mean_difference": -0.653, "mean_absolute_difference_as_percent_of_the_mean_size": 6.5, "mean_absolute_difference_in_changes_between_members_as_percent_of_their_mean_size": 8.2}, "B2GP-PLYP-D3(BJ) against ωB97M-V": {"on_each_member's_sign": {"agree": 3, "disagree": 0}, "on_each_pair's_order": {"agree": 3, "disagree": 0}, "mean_difference": -0.193, "mean_absolute_difference_as_percent_of_the_mean_size": 1.9, "mean_absolute_difference_in_changes_between_members_as_percent_of_their_mean_size": 26.7}}}, {"quantity": "the adiabatic ionisation energy, in eV", "methods_and_checks": ["Single points in PySCF, in a triple-zeta basis with diffuse functions (quadruple zeta for CCSD(T)), on ωB97X-D3(BJ) structures, with a shared spin–orbit shift and, unless the value is vertical, zero-point energy. A member may never have been made. Each ion has the lowest form that any start reached. Other isomers weren't searched for, and may lie lower. The check that follows covers only the members that are marked as within it. On 23 measured adiabatic ionisation energies of transition metals' compounds (small oxides, carbonyls, Cp compounds and three monofluorides), ωB97M-V is off by a mean of 0.22 eV (2.9%), which passes the limit of 5% that was set beforehand, as do its trends."], "members": [{"member": "NbCl5(C2H4)", "note": "NbCl5(C2H4)⁺ has 2 stretched or broken Nb–C bonds (3.83, 3.99 Å) and 1 new Cl–C contact at a bonding distance (1.95 Å). So this value isn't comparable with an intact ion's.", "ωB97M-V": 9.23, "PBE0-D3(BJ)": 9.01, "r²SCAN-D4": 8.95, "B2GP-PLYP-D3(BJ)": 9.24}, {"member": "TaCl5(C2H4)", "note": "TaCl5(C2H4)⁺ has 2 stretched or broken Ta–C bonds (3.83, 3.98 Å) and 1 new Cl–C contact at a bonding distance (1.98 Å). So this value isn't comparable with an intact ion's.", "ωB97M-V": 9.35, "PBE0-D3(BJ)": 9.11, "r²SCAN-D4": 9.03, "B2GP-PLYP-D3(BJ)": 9.35}, {"member": "WCl5(C2H4)", "note": "ωB97M-V lies 0.31 eV outside the other functionals' range for this value, so the main value is unsure. In smaller compounds of transition metals where it did so, CCSD(T) usually lay towards the others.", "ωB97M-V": 8.58, "PBE0-D3(BJ)": 8.27, "r²SCAN-D4": 8.09, "B2GP-PLYP-D3(BJ)": 8.11}], "agreement": {"margin": 0.05, "all methods": {"on_each_member's_sign": {"agree": 3, "disagree": 0}, "on_each_pair's_order": {"agree": 3, "disagree": 0}}, "PBE0-D3(BJ) against ωB97M-V": {"on_each_member's_sign": {"agree": 3, "disagree": 0}, "on_each_pair's_order": {"agree": 3, "disagree": 0}, "mean_difference": -0.257, "mean_absolute_difference_as_percent_of_the_mean_size": 2.8, "mean_absolute_difference_in_changes_between_members_as_percent_of_their_mean_size": 11.7}, "r²SCAN-D4 against ωB97M-V": {"on_each_member's_sign": {"agree": 3, "disagree": 0}, "on_each_pair's_order": {"agree": 3, "disagree": 0}, "mean_difference": -0.363, "mean_absolute_difference_as_percent_of_the_mean_size": 4.0, "mean_absolute_difference_in_changes_between_members_as_percent_of_their_mean_size": 27.3}, "B2GP-PLYP-D3(BJ) against ωB97M-V": {"on_each_member's_sign": {"agree": 3, "disagree": 0}, "on_each_pair's_order": {"agree": 3, "disagree": 0}, "mean_difference": -0.153, "mean_absolute_difference_as_percent_of_the_mean_size": 1.8, "mean_absolute_difference_in_changes_between_members_as_percent_of_their_mean_size": 62.3}}}, {"quantity": "the adiabatic electron affinity, in eV", "methods_and_checks": ["Single points in PySCF, in a triple-zeta basis with diffuse functions (quadruple zeta for CCSD(T)), on ωB97X-D3(BJ) structures, with a shared spin–orbit shift and, unless the value is vertical, zero-point energy. A member may never have been made. Each ion has the lowest form that any start reached. Other isomers weren't searched for, and may lie lower. The check that follows covers only the members that are marked as within it. On 36 measured adiabatic electron affinities of transition metals' compounds (mostly oxides and carbonyls, with only two halides), ωB97M-V is off by a mean of 0.20 eV (9.8%), which passes the limit of 12% that was set beforehand, as do its trends."], "members": [{"member": "NbCl5(C2H4)", "ωB97M-V": 3.43, "PBE0-D3(BJ)": 3.16, "r²SCAN-D4": 3.02, "B2GP-PLYP-D3(BJ)": 3.06}, {"member": "TaCl5(C2H4)", "ωB97M-V": 2.84, "PBE0-D3(BJ)": 2.71, "r²SCAN-D4": 2.67, "B2GP-PLYP-D3(BJ)": 2.61}, {"member": "WCl5(C2H4)", "ωB97M-V": 3.61, "PBE0-D3(BJ)": 3.35, "r²SCAN-D4": 3.23, "B2GP-PLYP-D3(BJ)": 3.28}], "agreement": {"margin": 0.05, "all methods": {"on_each_member's_sign": {"agree": 3, "disagree": 0}, "on_each_pair's_order": {"agree": 3, "disagree": 0}}, "PBE0-D3(BJ) against ωB97M-V": {"on_each_member's_sign": {"agree": 3, "disagree": 0}, "on_each_pair's_order": {"agree": 3, "disagree": 0}, "mean_difference": -0.22, "mean_absolute_difference_as_percent_of_the_mean_size": 6.7, "mean_absolute_difference_in_changes_between_members_as_percent_of_their_mean_size": 18.2}, "r²SCAN-D4 against ωB97M-V": {"on_each_member's_sign": {"agree": 3, "disagree": 0}, "on_each_pair's_order": {"agree": 3, "disagree": 0}, "mean_difference": -0.32, "mean_absolute_difference_as_percent_of_the_mean_size": 9.7, "mean_absolute_difference_in_changes_between_members_as_percent_of_their_mean_size": 31.2}, "B2GP-PLYP-D3(BJ) against ωB97M-V": {"on_each_member's_sign": {"agree": 3, "disagree": 0}, "on_each_pair's_order": {"agree": 3, "disagree": 0}, "mean_difference": -0.31, "mean_absolute_difference_as_percent_of_the_mean_size": 9.4, "mean_absolute_difference_in_changes_between_members_as_percent_of_their_mean_size": 18.2}}}, {"quantity": "the peak of the total cross section for ionisation by electrons, in Å²", "methods_and_checks": ["The binary-encounter-Bethe (BEB) model, on PySCF's Hartree–Fock orbitals with its threshold moved to DFT's ionisation energy, or on G₀W₀'s levels from ωB97X-D3(BJ). Both have core potentials beyond Ne. On 1 measured peak cross section of a transition metal's compound, BEB on Hartree–Fock's levels is off by 0.30 Å² (2.0%), but that is too few to judge."], "members": [{"member": "NbCl5(C2H4)", "BEB on Hartree–Fock's levels": 23.3, "BEB on G₀W₀'s levels": 27.3}, {"member": "TaCl5(C2H4)", "BEB on Hartree–Fock's levels": 23.2, "BEB on G₀W₀'s levels": 27.1}, {"member": "WCl5(C2H4)", "BEB on Hartree–Fock's levels": 23.7, "BEB on G₀W₀'s levels": 28.0}], "agreement": {"BEB on G₀W₀'s levels against BEB on Hartree–Fock's levels": {"on_each_member's_sign": {"agree": 3, "disagree": 0}, "on_each_pair's_order": {"agree": 3, "disagree": 0}, "mean_difference": 4.07, "mean_absolute_difference_as_percent_of_the_mean_size": 17.4, "mean_absolute_difference_in_changes_between_members_as_percent_of_their_mean_size": 80.0}}}, {"quantity": "the mean static electronic polarisability, in Å³", "methods_and_checks": ["ωB97M-V without its VV10 term, in PySCF, with all electrons in x2c-TZVPPall and diffuse functions. The polarisability is the electronic part alone, from the dipole in small static fields. The check that follows covers only the members that are marked as within it. On 16 measured polarisabilities (of hydrides, halides, three metallocenes and OsO4), ωB97M-V is off by a mean of 0.31 Å³ (3.6%), which passes the limit of 6% that was set beforehand, as do its trends."], "members": [{"member": "NbCl5(C2H4)", "ωB97M-V": 21.8}, {"member": "TaCl5(C2H4)", "ωB97M-V": 21.2}, {"member": "WCl5(C2H4)", "ωB97M-V": 21.8}]}]}